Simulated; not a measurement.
{"formula": "Ba2Pd4In3Ga", "space_group": "P-4m2", "property": "orbital make-up of the electronic states", "method": {"name": "r²SCAN, with Löwdin's projections of the states", "program": "our DFT code", "known_error": "In our tests on 61 crystals, our DFT code and VASP agreed within 0.05 eV on a centre and 1 point on a share nine times in ten, but another choice of orbitals often changes a share by 10 to 60% of itself, and typically moves a centre by 0.1 eV, or by 0.3 for an early metal's d and 0.7 for a metal's p."}, "notes": ["Our DFT code projects the states on free atoms' orbitals, made orthogonal by Löwdin's method, and our own script averages over energy, so counts and shares are approximate.", "A shell's centre is the mean energy of the middle 80% of its filled states, over all its element's atoms, and its marks are the means around their 10% and 90% points. Its count includes its share of the bonds, so a formally empty shell has one too.", "Energies are from the Fermi level, and states are counted down to −12 eV, or −17 for Ba 5p, In 5s, In 5p, Ga 4s and Ga 4p. A shell may have gaps between its marks, so its centre is a mean and needn't be a level. Weight in a distant band can pull a mark far out, and the centre too.", "Densities of states are of both spins, and are converged to about 5%, except beside narrow peaks and in dips. Those at the Fermi level are averaged over about 0.1 eV, so beside a steep edge they take in its tail.", "The rest of the states lies in shells that aren't named, such as most elements' outer s, or in no orbital, as between the atoms. Most metals' empty p shells aren't projected on, so their neighbours' counts and shares take in part of that weight.", "The empty d shell of Ba is projected on for the shares, and not for the counts.", "The d shell of Ba is wide enough to take in part of the neighbours' states, so its weight at the Fermi level can be too high.", "These states are calculated without spin–orbit coupling, which would split Ba 5p and In 5p."], "values": {"filled_shells": {"Ba 5p": {"electrons_per_atom": 5.9, "centre_eV": -13.61, "lower_mark_eV": -13.7, "upper_mark_eV": -13.0}, "Pd 4d": {"electrons_per_atom": 9.4, "centre_eV": -2.96, "lower_mark_eV": -4.0, "upper_mark_eV": -2.1}, "In 5s": {"electrons_per_atom": 1.4, "centre_eV": -5.54, "lower_mark_eV": -7.1, "upper_mark_eV": -1.3}, "In 5p": {"electrons_per_atom": 2.1, "centre_eV": -2.36, "lower_mark_eV": -6.1, "upper_mark_eV": -0.3}, "Ga 4s": {"electrons_per_atom": 1.4, "centre_eV": -5.95, "lower_mark_eV": -7.7, "upper_mark_eV": -1.5}, "Ga 4p": {"electrons_per_atom": 2.1, "centre_eV": -2.44, "lower_mark_eV": -6.2, "upper_mark_eV": -0.2}}, "states_at_the_fermi_level_per_eV_per_atom": 0.56, "mean_states_per_eV_per_atom_in_ranges_from_the_fermi_level": {"−1.5 to 0 eV": 0.42, "−0.3 to 0 eV": 0.58, "0 to 0.3 eV": 0.53, "0 to 1.5 eV": 0.52}, "shares_at_the_fermi_level_percent": {"In 5p": 36, "Ba 5d": 21, "Pd 4d": 15, "Ga 4p": 15, "In 5s": 4, "Ga 4s": 1, "the rest": 8}, "states_at_the_fermi_level_per_eV_per_atom_of_its_element": {"Ba 5d": 0.59, "Pd 4d": 0.21, "In 5s": 0.079, "In 5p": 0.67, "Ga 4s": 0.048, "Ga 4p": 0.82}}, "structure": {"cell": {"a": 4.81, "c": 10.374}, "sites": [["Ba", "2g", 0, 0.5, 0.2427], ["Pd", "1a", 0, 0, 0], ["Pd", "1b", 0.5, 0.5, 0], ["Pd", "2g", 0, 0.5, 0.6136], ["In", "1c", 0.5, 0.5, 0.5], ["In", "2g", 0, 0.5, 0.8784], ["Ga", "1d", 0, 0, 0.5]], "relaxed_in": "r²SCAN", "starting_structure": "a calculated one from the Alexandria database"}, "ground_state": {"method": "r²SCAN", "program": "our DFT code", "energy_above_hull_meV_per_atom": 59, "magnetic_order": "none"}, "notes_on_the_results": {"notes": ["Within 1.5 eV of the Fermi level the density of states, per eV and atom and averaged over about 0.1 eV, is highest (0.65) at +0.60 eV. Within 1.5 eV of the Fermi level it is lowest (0.28) at −1.40 eV."]}, "run_times": {"this_property": ["Our DFT code, r²SCAN single point with density of states, 2 runs (10 atoms, 256 k-points, 1,372-point k-mesh for the density of states): 37 to 42 s each on 16 vCPUs (AMD EPYC).", "Of these, the runs added for the analysis of the shells (methods run: r²SCAN) used 9.9 vCPU-minutes.", "Of these, the runs added for the analysis of the Fermi level (methods run: r²SCAN) used 11 vCPU-minutes.", "A calculation may also rest on runs that weren't added for it."]}}